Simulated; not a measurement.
{"formula": "Lu2PuO6", "space_group": "Immm", "property": "relaxed structure and formation energy", "method": {"name": "r²SCAN+U (U = 1 eV on Pu)", "program": "dft", "known_error": "On 18 oxides and halides of Np and Pu in our tests, each left out of the fit of its elements' energies, it missed measured formation enthalpies by 0.04 eV per atom on average, but, partly against estimated enthalpies, it put some halides 0.05 to 0.27 too low."}, "notes": ["A learned potential took the relaxation's first steps, and DFT finished it. No distortion of lower symmetry was looked for, except any that an order of spins or orbitals brings, so the crystal may be unstable against one.", "The values with spin–orbit coupling rest on a further run, with no atom moved and the spins started along c. All the others leave it out.", "The hull is built from a list of measured and predicted phases of these elements, in the same method. Most of those were relaxed by a learned potential and then loosely by DFT, which in a few left the potential's cell as it was.", "The energies of the metals with a U, and of O₂, F₂ and Cl₂, each have a shift that is fitted to measured formation enthalpies.", "The density takes Pu's mass number as 244.", "A label such as O1 counts that element's sites, in the structure's order.", "The formation energy is relative to hcp Lu (ferromagnetic in r²SCAN, unlike the real metal; the moments lower that metal by about 25 meV per Lu atom), Pu's fitted energy and O₂'s fitted energy.", "Our list of phases has no other structure of this formula, so none was compared.", "The moments on plutonium are the spins alone, without the orbital moment, which opposes the spin and is usually as large or larger. The real moments on plutonium, and their order, may be quite different, or they may vanish.", "Plutonium has no stable isotope, so this crystal is radioactive.", "Its gap is called direct or indirect in the zone of the magnetic cell, which is twice as large as the crystal's primitive cell and folds its bands.", "The formation energy isn't corrected for spin–orbit coupling.", "In our tests on NpO₂ and PuO₂, the gap in r²SCAN+U was 0.9 to 1.4 eV too narrow (against the measured gaps in McCleskey et al., J. Appl. Phys. 113, 013515, 2013).", "With spin–orbit coupling a gap in r²SCAN+U is usually too narrow, so it needn't be nearer the real one than the gap without.", "r²SCAN+U can choose the wrong magnetic order, or give one to a crystal that really has none."], "caution": "Some of these results are doubtful; see the notes after them.", "values": {"formation_energy_eV_per_atom": -3.351, "energy_above_hull_meV_per_atom": 63, "band_gap_eV": 0.54, "gap_is_direct": false, "least_direct_gap_eV": 0.63, "density_g_per_cm3": 10.6, "volume_Å3_per_atom": 12.01, "magnetic_order": "antiferromagnetic", "kind_of_order_is_decided_in_this_method": true, "net_moment_μB_per_formula_unit": 0.0, "band_gap_with_spin_orbit_eV": 0.39, "dimensions_of_bonding": 3, "is_polar": false, "nearest_neighbours_Å": {"Pu–O": 2.14, "Lu–O": 2.25}, "neighbours": {"Lu": "8 O (2 at 2.25, 2 at 2.30 and 4 at 2.33 Å) [LuO₈ cube]", "Pu": "8 O (4 at 2.14 and 4 at 2.28 Å) [PuO₈ cube]", "O1": "2 Lu at 2.25 Å and 2 Pu at 2.28 Å", "O2": "1 Pu at 2.14 Å and 3 Lu (1 at 2.30 and 2 at 2.33 Å)"}, "shortest_distances_of_other_pairs_Å": {"Lu–Lu": 3.55, "Lu–Pu": 3.62, "Pu–Pu": 3.82}, "lowest_mixture_of_other_formulas": [{"formula": "Lu6PuO12", "space_group": "R-3", "share_of_atoms": 0.503, "formation_energy_eV_per_atom": -3.705, "structure_is_by_analogy": true}, {"formula": "Lu3Pu4O14", "space_group": "C2/m", "share_of_atoms": 0.444, "formation_energy_eV_per_atom": -3.49, "structure_is_by_analogy": true}, {"formula": "O2", "share_of_atoms": 0.053}], "energy_above_that_mixture_meV_per_atom": 63}, "structure": {"cell": {"a": 3.818, "b": 5.253, "c": 10.784}, "sites": [["Lu", "4i", 0, 0, 0.3354], ["Pu", "2a", 0, 0, 0], ["O", "4h", 0, 0.2639, 0.5], ["O", "8l", 0, 0.2449, 0.1586]], "relaxed_in": "r²SCAN+U (U = 1 eV on Pu)", "before_relaxation": {"source": "a guess, made by putting other elements into a structure that a learned potential had relaxed, and scaling its cell", "space_group": "Immm", "cell": {"a": 3.918, "b": 5.451, "c": 11.225}, "sites": [["Lu", "4i", 0, 0, 0.3354], ["Pu", "2a", 0, 0, 0], ["O", "4h", 0, 0.2713, 0.5], ["O", "8l", 0, 0.2406, 0.1545]]}}, "notes_on_the_results": {"notes": ["Through its 8 O, Lu shares edges with 7 Lu and 5 Pu. Through its 8 O, Pu shares edges with 10 Lu and 2 Pu.", "Occupations of the f shells' natural orbitals, out of 1 for each spin, with U = 1 eV on Pu: Pu, majority 0.99, 0.98, 0.59, 0.40, 0.30, 0.25, 0.18 and minority 0.28, 0.20, 0.19, 0.16, 0.09, 0.08, 0.06. These 5f orbitals are found without spin–orbit coupling, which would mix them, so the real states are combinations of them.", "The electrons with a U may settle in several states, and this is the lowest that a search found in this cell.", "Spin–orbit coupling changes the gap by at most a third, and on average narrows the direct gaps by under a third of the least one, so the bands are taken not to be inverted by it."]}, "run_times": {"relaxation_and_ground_state": ["The learned potential PET-OMat, first guess at the structure, which DFT may not use (9 atoms): 6 s on 4 vCPUs (AMD EPYC).", "r²SCAN+U single point, 14 runs: from 22 s (9 atoms, 160 k-points, light settings) to 1.7 min (9 atoms, 480 k-points, spin-polarised) on 4 vCPUs (Intel Xeon), summing to 12 min.", "r²SCAN+U single point, 7 runs (spin-polarised): from 19 s (9 atoms, 96 k-points) to 1.8 min (36 atoms, 80 k-points, light settings) on 16 vCPUs (Intel Xeon), summing to 7.1 min.", "r²SCAN+U search for the lowest filling of the orbitals, 2 runs (spin-polarised, light settings): 31 s (18 atoms, 16 k-points) and 79 s (9 atoms, 32 k-points) on 4 vCPUs (Intel Xeon).", "r²SCAN+U relaxation (9 atoms, 200 k-points, spin-polarised, 8 steps): 79 s on 16 vCPUs (Intel Xeon).", "r²SCAN+U single point with band energies, 4 runs (18 atoms, spin-polarised): from 21 s (64 k-points, bands at 12 k-points) to 74 s (240 k-points, bands at 55 k-points) on 16 vCPUs (Intel Xeon), summing to 3.4 min.", "r²SCAN+U+SOC single point with band energies, 2 runs (18 atoms, 64 k-points): 4.3 min (bands at 12 k-points) and 16 min (with a search for the band edges over many further k-points) on 16 vCPUs (Intel Xeon).", "Together these used 9.5 vCPU-hours."]}}